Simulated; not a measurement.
{"formula": "LiFe5O8", "space_group": "P4_332", "property": "refractive index and optical absorption", "method": {"name": "r²SCAN+U by independent particles, moved to HSE06's gap, without excitons, local fields, phonons or spin–orbit coupling", "program": "dft", "known_error": "We have no test on magnets, and in our tests on 54 other crystals with direct gaps over 1.2 eV, it missed the refractive index measured below the gap by 3% on average."}, "notes": ["In a magnet one shift for all transitions is crude, and those within an ion's own shell, which colour many such crystals, are missing.", "The onsets share the error of HSE06's gap. In our tests on 44 magnetic insulators of 3d metals, HSE06 missed the measured gap, mostly an edge of absorption, by 0.7 eV on average, and was usually too wide.", "The remaining notes are on the crystal's structure and ground state.", "In our tests on oxides, the gap in r²SCAN with a U missed measured ones by 0.5 eV on average, and was about as often too wide as too narrow.", "r²SCAN+U can choose the wrong magnetic order, or give one to a crystal that really has none."], "structure": {"cell": {"a": 8.344}, "sites": [["Li", "4a", 0.125, 0.125, 0.125], ["Fe", "8c", 0.4979, 0.4979, 0.4979], ["Fe", "12d", 0.125, 0.6325, 0.6175], ["O", "8c", 0.3655, 0.3655, 0.3655], ["O", "24e", 0.1166, 0.1176, 0.8723]], "relaxed_in": "r²SCAN+U (U = 2.5 eV on Fe)", "starting_structure": "a measured one from the Crystallography Open Database"}, "values": {"refractive_index_at_long_wavelengths": 2.22, "electronic_permittivity": 4.94, "refractive_index_at_589_nm": 2.34, "abbe_number": 13, "onset_of_direct_absorption_at_1_per_μm_eV": 3.53, "onset_above_band_gap_eV": 0.46, "onset_of_direct_absorption_at_10_per_μm_eV": 3.77, "direct_absorption_at_589_nm_per_μm": 0, "efficiency_of_an_ideal_solar_cell_0.5_μm_thick_by_direct_absorption_percent": 1.2}, "ground_state": {"method": "r²SCAN+U", "program": "dft", "energy_above_hull_meV_per_atom": 0, "magnetic_order": "ferrimagnetic"}, "notes_on_the_results": {"notes": ["Every transition is moved up by 0.86 eV, which makes the least direct gap 3.34 eV, as in HSE06. The band gap in HSE06 is 3.07 eV, and without a phonon or the flip of a spin nothing is absorbed between the two.", "The transition across r²SCAN+U's least direct gap, at Γ, is weak: its Kane energy 2|p|²/m is 0.29 eV, as a mean over polarisations. That is summed over the 3 transitions within about 0.03 eV of the lowest. The first transition at that point whose mean Kane energy is 1 eV or more lies 0.21 eV higher.", "Up to 10 eV, the mean ε₂, smoothed by 0.1 eV, has a peak of 7.2 at 5.7 eV.", "Sunlight (AM1.5G) offers 1.5 mA/cm² above the band gap of 3.07 eV, of which a film 500 nm thick on a mirror, with no reflection at its front, absorbs 0.5 by direct transitions. With only the radiative loss of a perfect absorber with that gap, a film's efficiency would be 1.2%."]}, "run_times": {"this_property": ["HSE06 single point (56 atoms, 2×2×2 k-mesh, spin-polarised): 54 s on 16 vCPUs (AMD EPYC).", "r²SCAN+U single point with independent-particle optics (56 atoms, 5×5×5 k-mesh, 511 bands, k·p interpolation between the k-points, spin-polarised): 3.2 min on 16 vCPUs (AMD EPYC).", "r²SCAN+U single point with independent-particle optics (56 atoms, 5×5×5 k-mesh, 1 k-point for the optics, 173 empty bands, spin-polarised): 5.5 min on 16 vCPUs (Intel Xeon).", "Together these used 2.6 vCPU-hours."]}}